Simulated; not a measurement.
{"material": "GaN with La on 8.33% of the cation sites, as a (0001) film at -1% biaxial strain", "series": ["GaN with 4 X on cation sites, in a cell of 48 formula units, as a film at -1% strain: the element X changes", "Wurtzites with 4 La on cation sites, in a cell of 48 formula units, as a film at -1% strain: the host changes", "GaN with 4 La on cation sites, in a cell of 48 formula units, as a film: the strain changes", "GaN with n La on cation sites, in a cell of 48 formula units, as a film at -1% strain: the number n changes"], "method": "Plane-wave PAW DFT in our DFT code, with static nuclei, in a neutral periodic cell of 48 formula units, Ga44La4N48. Structures were searched with the learned potential PET-MAD, which also proposed the steps, and relaxed on r²SCAN+rVV10's forces at the k-point (¼, ¼, ¼). Values in r²SCAN, PBEsol and LDA are each relaxed again in that functional, on its own lattice, and HSE06's are single points on the r²SCAN+rVV10 structures. Energies, gaps and charges are taken on four k-points that include Γ, after a search for lower electronic states, which also tries spin in the main method, and in the others if the gap is narrow. A gap is between the last filled and the first empty level there, a defect's included. The smooth cutoff is centred at 570 eV, or 510 eV in HSE06. The film is a bulk cell with no surfaces, whose plane is held at this strain from the same composition's stress-free wurtzite phase (positive is tensile). Its height is free. The cations are in one fixed quasi-random arrangement. Coordinations are Hoppe's effective ones, with their weighted bond lengths. The layered structure is the wurtzite's own cell, relaxed with each column's mean buckling held at zero, so it needn't be a minimum. Two cells' levels are lined up by the mean electrostatic potential at their N atoms. There is no vibrational, surface or interface energy.", "known_errors": ["The checks against measurements give mean differences, for r²SCAN+rVV10 unless another method is named. Our marks were set beforehand. A value's is in brackets, and changes between compositions or stresses have to be within 50% of their size, with 80% going the right way.", "The lattice constant a, against AlScN and GaScN films: 0.8% off on 13 values (mark 1%); the changes are 31% off; 9 of 9 go the right way. This met our marks.", "The ratio c/a, against AlScN, AlBN, GaScN and ZnMgO films: 0.9% off on 20 values (mark 1.5%); the changes are 33% off; 12 of 12 go the right way. This met our marks.", "The HSE06 gap, against AlScN, AlBN, AlYN and ZnMgO films: 12% off on 13 values (mark 10%); the changes are 39% off; 7 of 8 go the right way. This missed our marks.", "The dopant's share past which rock salt is lower than wurtzite, against where it first appears in films: 33% off on 4 values (mark 25%). This missed our marks. It's 49% against 35 to 40% in AlScN, 37% against 58% in ZnMgO, and 19% against 30% in AlCrN.", "Other dopants weren't checked, nor the effects of vacancies or strain.", "VASP's r²SCAN+rVV10 differs by 1% on 7 energies (of 339 meV per formula unit on average).", "In undoped crystals, on 33 energies (of 350 meV per formula unit on average), the differences from the RPA are 3% for r²SCAN+rVV10, 5% for r²SCAN, 9% for PBEsol, 6% for LDA and 4% for HSE06.", "A doped cell's stress-free phases are searched twice, the second time harder. So a lower form may remain.", "Another quasi-random arrangement of the dopants changed 36 energies between phases by 5% on average, and 27 meV per formula unit at most."], "energy_over_the_wurtzite_phase_meV_per_formula_unit": {"layered hexagonal (held flat)": {"r²SCAN+rVV10": 535.9, "r²SCAN": 515.0, "PBEsol": 507.7, "LDA": 535.8, "HSE06": 523.2, "methods_agree_on_the_sign": "yes"}}, "lowest_of_these": {"r²SCAN+rVV10": "wurtzite", "r²SCAN": "wurtzite", "PBEsol": "wurtzite", "LDA": "wurtzite", "HSE06": "wurtzite"}, "changes": {"from": "GaN with La on 8.33% of the cation sites, as a (0001) film at 0% biaxial strain", "the layered hexagonal (held flat) phase's energy over the wurtzite phase's, in meV per formula unit": {"r²SCAN+rVV10": 28.2, "r²SCAN": 22.6, "PBEsol": 27.7, "LDA": 28.9, "HSE06": 22.9, "methods_agree_on_the_sign": "yes"}, "the wurtzite phase's gap, in eV": {"r²SCAN+rVV10": 0.03, "r²SCAN": 0.04, "PBEsol": 0.03, "LDA": 0.03, "HSE06": 0.04, "methods_agree_on_the_sign": "too close to tell"}, "the wurtzite phase's last filled and first empty levels, in eV": {"HSE06": [0.02, 0.06]}}, "phases": {"wurtzite": {"search": "PET-MAD relaxed 17 starts, of which 17 kept this phase, and r²SCAN+rVV10 refined 1.", "r²SCAN+rVV10": {"a_A": 3.216, "c_A": 5.282, "c_over_a": 1.642, "mean_u": 0.3758, "least_and_most_buckling_of_a_column_A": [0.46, 0.74], "volume_per_cation_site_A3": 23.65, "by_element": {"Ga": {"coordination": 4.0, "bond_A": 1.947, "bader_charge_e": 1.65}, "La": {"coordination": 4.0, "bond_A": 2.314, "bader_charge_e": 1.85}, "N": {"coordination": 3.8, "bond_A": 1.952, "bader_charge_e": -1.67}}, "mean_stress_in_the_plane_GPa": -3.8}, "r²SCAN": {"a_A": 3.224, "c_A": 5.292}, "PBEsol": {"a_A": 3.22, "c_A": 5.287}, "LDA": {"a_A": 3.19, "c_A": 5.242}, "gap_eV": {"r²SCAN+rVV10": 1.91, "r²SCAN": 1.92, "PBEsol": 1.46, "LDA": 1.64, "HSE06": 2.84}}, "layered hexagonal (held flat)": {"r²SCAN+rVV10": {"a_A": 3.216, "c_A": 5.583, "c_over_a": 1.736, "mean_u": 0.5, "least_and_most_buckling_of_a_column_A": [0.0, 0.0], "volume_per_cation_site_A3": 25.0, "by_element": {"Ga": {"coordination": 3.2, "bond_A": 1.865, "bader_charge_e": 1.65}, "La": {"coordination": 3.6, "bond_A": 2.299, "bader_charge_e": 1.87}, "N": {"coordination": 3.0, "bond_A": 1.865, "bader_charge_e": -1.67}}, "mean_stress_in_the_plane_GPa": -10.9}, "r²SCAN": {"a_A": 3.224, "c_A": 5.72}, "PBEsol": {"a_A": 3.22, "c_A": 5.595}, "LDA": {"a_A": 3.19, "c_A": 5.52}, "gap_eV": {"r²SCAN+rVV10": 1.69, "r²SCAN": 1.68, "PBEsol": 1.25, "LDA": 1.39, "HSE06": 2.5}, "last_filled_and_first_empty_levels'_shifts_from_the_wurtzite_phase_eV": {"HSE06": [0.13, -0.21]}}}, "r²SCAN+rVV10_structure_of_the_wurtzite_phase": {"cell_A": [[9.648, 0.0, 0.0], [0.0, 11.14, 0.0], [0.0, 0.0, 10.563]], "fractional_positions": {"Ga": "0.9980 0.0033 0.0000; 0.1638 0.2511 0.9981; 0.0022 0.1679 0.2499; 0.1562 0.4156 0.2447; 0.9929 0.9992 0.4993; 0.1575 0.2524 0.4987; 0.9990 0.1672 0.7484; 0.1612 0.4185 0.7566; 0.9966 0.5013 0.9998; 0.1629 0.7498 0.0013; 0.0028 0.6681 0.2492; 0.1586 0.9163 0.2438; 0.9914 0.4979 0.5008; 0.1563 0.7553 0.4988; 0.0016 0.6642 0.7497; 0.1591 0.9144 0.7591; 0.3314 0.0007 0.0011; 0.5005 0.2457 0.0091; 0.3277 0.1744 0.2451; 0.5092 0.4062 0.2449; 0.5097 0.2436 0.4897; 0.3284 0.1580 0.7548; 0.3287 0.5039 0.0132; 0.4950 0.7532 0.9925; 0.3271 0.6820 0.2472; 0.5008 0.9227 0.2402; 0.5069 0.7547 0.5103; 0.3252 0.6722 0.7551; 0.5014 0.9165 0.7584; 0.6694 0.0016 0.9981; 0.8333 0.2493 0.9986; 0.6723 0.1626 0.2487; 0.8377 0.4091 0.2510; 0.6777 0.9948 0.4967; 0.8337 0.2479 0.4983; 0.6682 0.1548 0.7447; 0.8409 0.4147 0.7512; 0.6704 0.4975 0.0042; 0.8394 0.7544 0.9944; 0.8413 0.9223 0.2480; 0.6810 0.4967 0.5065; 0.8374 0.7504 0.5095; 0.6729 0.6701 0.7505; 0.8372 0.9175 0.7504", "La": "0.3378 0.0001 0.4964; 0.5020 0.4031 0.7581; 0.3309 0.5023 0.4806; 0.6644 0.6743 0.2543", "N": "0.0011 0.0074 0.1839; 0.1629 0.2528 0.1815; 0.9977 0.1626 0.4374; 0.1319 0.4055 0.4246; 0.0006 0.0022 0.6869; 0.1675 0.2508 0.6885; 0.9992 0.1678 0.9342; 0.1646 0.4182 0.9439; 0.9951 0.5029 0.1847; 0.1616 0.7509 0.1845; 0.9967 0.6623 0.4378; 0.1378 0.9101 0.4251; 0.0008 0.4986 0.6875; 0.1615 0.7537 0.6868; 0.0006 0.6653 0.9344; 0.1625 0.9165 0.9448; 0.3283 0.0054 0.1932; 0.5027 0.2403 0.1905; 0.3296 0.2000 0.4244; 0.5351 0.4045 0.4320; 0.3277 0.9914 0.7171; 0.4965 0.2097 0.6692; 0.3327 0.1695 0.9410; 0.4950 0.4168 0.9750; 0.3330 0.5039 0.2059; 0.4733 0.7671 0.1697; 0.3342 0.7070 0.4302; 0.5347 0.9034 0.4206; 0.3127 0.5115 0.7005; 0.4980 0.7506 0.6969; 0.3288 0.6675 0.9405; 0.5018 0.9212 0.9413; 0.6719 0.9995 0.1827; 0.8368 0.2457 0.1855; 0.6744 0.1582 0.4337; 0.8352 0.4120 0.4366; 0.6695 0.9906 0.6850; 0.8306 0.2484 0.6860; 0.6653 0.1685 0.9335; 0.8337 0.4146 0.9362; 0.6744 0.4782 0.1830; 0.8601 0.7656 0.1752; 0.6695 0.6642 0.4728; 0.8367 0.9112 0.4355; 0.6912 0.5086 0.6884; 0.8400 0.7533 0.6941; 0.6673 0.6672 0.9427; 0.8343 0.9204 0.9345"}}, "run_times": ["one phase's search with PET-MAD, and its r²SCAN+rVV10 relaxations in our DFT code (96 atoms): 190 s on 4 vCPUs (AMD EPYC).", "one phase's search with PET-MAD, and its r²SCAN+rVV10 relaxations in our DFT code (96 atoms): 157 s on 8 vCPUs (AMD EPYC).", "one phase's r²SCAN+rVV10 relaxations in our DFT code as a clamped film, with starts and steps from PET-MAD (96 atoms): 152 s on 8 vCPUs (AMD EPYC).", "one route's r²SCAN+rVV10 relaxations and elastic bands in our DFT code, with starts and steps from PET-MAD (96 atoms): 1,379 s on 8 vCPUs (AMD EPYC).", "r²SCAN+rVV10 single points in our DFT code, with a search for lower electronic states and Bader charges (96 atoms): 537 s on 8 vCPUs (Intel Xeon).", "the phases, bands and saddle relaxed again in r²SCAN, in our DFT code, with steps from PET-MAD (96 atoms): 1,027 s on 8 vCPUs (Intel Xeon).", "r²SCAN single points in our DFT code, with a search for lower electronic states (96 atoms): 141 s on 8 vCPUs (Intel Xeon).", "the phases, bands and saddle relaxed again in PBEsol, in our DFT code, with steps from PET-MAD (96 atoms): 618 s on 8 vCPUs (AMD EPYC).", "PBEsol single points in our DFT code, with a search for lower electronic states (96 atoms): 134 s on 8 vCPUs (Intel Xeon).", "the phases, bands and saddle relaxed again in LDA, in our DFT code, with steps from PET-MAD (96 atoms): 677 s on 8 vCPUs (AMD EPYC).", "LDA single points in our DFT code, with a search for lower electronic states (96 atoms): 302 s on 8 vCPUs (Intel Xeon).", "HSE06 single points in our DFT code, with a search for lower electronic states (96 atoms): 1,875 s on 16 vCPUs (Intel Xeon)."]}